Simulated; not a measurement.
{"material": "Pb on AlGaSb₂(110)", "family": "semiconductors under one contact", "design": {"semiconductor": "AlGaSb2", "face": "(110)", "contact": "Pb"}, "name": "Pb on AlGaSb₂(110)", "semiconductor": "AlGaSb2", "semiconductor_face": "(110)", "contact": "Pb", "contact_structure": "fcc", "contact_space_group": "Fm-3m", "spin": "none, so any magnetic order is left out", "terminating_element": null, "segregated_element": null, "method": "Periodic cells of alternating semiconductor and contact, each with two interfaces and its own orientation of the contact, which takes the strain. The learned potential PET-MAD chose each cell's endings and arrangement. Our DFT code then relaxed all but the semiconductor's middle in r²SCAN (PAW, 480 eV). A barrier joins r²SCAN's Fermi level to the bulk's HSE06 band edges through the electrostatic potential in that middle, with spin–orbit coupling in the valence edge. It and the interface energy are means of the cell's two interfaces. The interface energy is against the bulk semiconductor and the strained contact, whose strain energy is the learned potential's, at the chemical potentials given, which are in the middle of any range that is left free, and against the pure element for any added atoms. That with no reservoir has each cell at the potentials that favour it least, of those that the two crystals allow with the difference between the two mixed elements held as given. A relaxation has settled once its forces are under 0.12 eV/Å and the next step promises under 0.03 eV, or once they are under 0.35 eV/Å and two steps have gained under 0.03 eV.", "check_against_measurements": {"summary": "The calculated electron barriers were compared with 84 published values, for cleanly laid metals and a few silicides on 16 semiconductors, and their difference between two semiconductors under one contact was 0.42 eV off (root mean square), or 0.38 eV without two partly finished cases. Diamond, SiC, GaN and ZnO were then set aside, as their barriers had been 0.6 to 1.2 eV off in separate checks of changing the contact, and on the other eleven it was 0.30 eV off, against 0.58 eV for predicting none, with barriers that were 0.16 eV too low on average, and nearly 0.4 eV on ZnS, ZnTe and CdTe. The difference between two contacts on one III–V crystal was worse than predicting none, and so was that between two nitrides or other such compounds on Si or Ge. On Ge, counting a later comparison, six of the seven contacts that were calculated under 0.35 eV measure 0.49 to 0.60. The ordered alloys, InAs, GaSb, AlSb, AlP, BP, BAs, BeTe, CdSe, the polar faces of CdS, compound contacts on any of these but Si and Ge, hole barriers, interface energies and the effect of changing the face are unchecked.", "properties": {"electron barrier": {"bar": "missed, with an error in a change of 0.42 eV, against a bar of 0.40 and 1.50 for predicting no change, once two partly finished cases are counted", "least_change_taken_as_resolved": "0.45 eV"}}, "failed": {"a barrier's change between two contacts on one III–V crystal": "an error in a change of 0.22 eV, against a bar of 0.40 and 0.17 for predicting no change", "a barrier's change between two nitrides or other such compounds on Si or Ge": "an error in a change of 0.36 eV, against a bar of 0.40 and 0.26 for predicting no change"}}, "notes": ["every interface is clean and at 0 K; the search lets the outer 3 to 4 Å of each crystal mix, which for a reactive metal can take up most or all of the contact, as that may be only 11 Å thick", "the search is short and can miss the lowest arrangement, and the barriers have no image lowering or band bending", "the k-mesh is shifted to leave out the zone's centre, so states at a band's very edge aren't sampled; a negative barrier means that the Fermi level lies in the band, and its size is rough", "VASP supplied the band edges' small steps from the k-mesh to the true extrema, and the spin–orbit shift", "the two mixed elements' chemical potentials differ as the energies of formation of AlSb and GaSb do, or as nearly as the contact allows", "AlGaSb₂ is an ordered crystal, which stands for the alloy with equal parts", "a parent compound's calculated gap is 0.2 to 0.4 eV too narrow, so this crystal's is probably narrower than the real alloy's"], "caution": "Some of these results are doubtful; see the notes after them.", "electron_barrier_eV": 0.67, "hole_barrier_eV": 0.18, "hse06_band_gap_eV": 0.85, "interface_energy_J_per_m2": 0.49, "interface_energy_with_no_reservoir_J_per_m2": 0.58, "values_are": "means over the cells", "cells_without_a_result": 0, "barrier_standard_error_eV": 0.08, "barrier_standard_error_is": "from the 0.14 eV by which such a contact's cells usually scatter", "chemical_potentials_against_the_elements_eV": {"Al": -0.3, "Ga": -0.23, "Sb": -0.23, "Pb": 0.0}, "cells": [{"contact_face": "(110)", "contact_strains_percent": [0.7, 0.5], "area_angstrom2": 53.6, "formula": "Al12Ga11Pb24Sb26", "electron_barrier_eV": 0.65, "hole_barrier_eV": 0.2, "interface_energy_J_per_m2": 0.46, "k_mesh": [4, 4, 1], "largest_force_eV_per_angstrom": 0.084, "relaxation_settled": true, "thickest_mixed_layer_angstrom": 0.0, "contact_atoms": 24, "contact_atoms_over_3.6_angstrom_from_the_semiconductors": 16, "structure_from_the_learned_potential": {"lattice_angstrom": [[0.0, 6.152, 0.0], [-8.716, 0.0, 0.0], [-0.733, 2.987, 42.251]], "species": ["Pb", "Pb", "Pb", "Pb", "Pb", "Pb", "Sb", "Sb", "Al", "Sb", "Sb", "Al", "Sb", "Ga", "Sb", "Ga", "Sb", "Al", "Sb", "Al", "Ga", "Sb", "Ga", "Sb", "Sb", "Al", "Sb", "Al", "Ga", "Sb", "Ga", "Sb", "Sb", "Al", "Sb", "Al", "Ga", "Sb", "Ga", "Sb", "Sb", "Sb", "Al", "Al", "Ga", "Sb", "Ga", "Sb", "Sb", "Al", "Sb", "Al", "Ga", "Sb", "Sb", "Pb", "Pb", "Pb", "Pb", "Pb", "Pb", "Pb", "Pb", "Pb", "Pb", "Pb", "Pb", "Pb", "Pb", "Pb", "Pb", "Pb", "Pb"], "cartesian_positions_angstrom": [[-1.41, 0.632, -15.713], [-4.228, 4.58, -15.55], [-7.04, 2.637, -15.175], [-1.278, 3.644, -14.193], [-4.358, 5.992, -12.521], [-8.679, 5.995, -12.366], [-6.497, 1.848, -12.25], [-2.165, 1.753, -12.033], [-6.527, 3.099, -9.866], [-4.36, 4.655, -9.817], [-8.708, 4.616, -9.739], [-2.19, 3.116, -9.756], [-6.526, 1.562, -7.662], [-4.369, 6.166, -7.625], [-2.181, 1.529, -7.616], [-8.699, 6.181, -7.606], [-4.358, 4.62, -5.448], [-6.537, 3.076, -5.448], [0.0, 4.62, -5.448], [-2.179, 3.076, -5.448], [-4.358, 0.0, -3.269], [-6.537, 1.532, -3.269], [0.0, 0.0, -3.269], [-2.179, 1.532, -3.269], [-4.358, 4.62, -1.09], [-6.537, 3.076, -1.09], [0.0, 4.62, -1.09], [-2.179, 3.076, -1.09], [-4.358, 0.0, 1.09], [-6.537, 1.532, 1.09], [0.0, 0.0, 1.09], [-2.179, 1.532, 1.09], [-4.358, 4.62, 3.269], [-6.537, 3.076, 3.269], [0.0, 4.62, 3.269], [-2.179, 3.076, 3.269], [-4.358, 0.0, 5.448], [-6.537, 1.532, 5.448], [0.0, 0.0, 5.448], [-2.179, 1.532, 5.448], [-8.716, 4.603, 7.614], [-4.368, 4.614, 7.63], [-2.186, 3.077, 7.62], [-6.542, 3.061, 7.642], [-4.367, 0.028, 9.792], [-2.168, 1.534, 9.792], [-8.72, 6.127, 9.794], [-6.559, 1.534, 9.843], [-4.378, 4.619, 11.948], [-2.225, 3.073, 11.965], [-8.726, 4.591, 11.977], [-6.524, 3.075, 12.031], [-8.639, 0.172, 13.978], [-2.168, 1.556, 14.155], [-6.551, 1.729, 14.354], [-4.405, 5.825, 14.678], [-2.236, 3.349, 16.557], [-8.324, 5.111, 16.497], [-7.557, 2.172, 17.274], [-5.134, 4.613, 17.897], [-2.139, 0.448, 18.067], [-8.039, 5.498, 19.791], [-5.217, 1.487, 19.586], [-2.228, 3.435, 19.864], [-8.002, 2.439, 21.508], [-5.131, 4.492, 21.478], [-2.244, 0.413, 21.402], [-7.974, 5.533, 23.306], [-5.141, 1.422, 23.197], [-2.206, 3.511, 23.23], [-8.011, 2.516, 25.174], [-5.124, 4.428, 25.112], [-2.193, 0.424, 24.774]]}, "structure_relaxed_in_r2scan": {"lattice_angstrom": [[0.0, 6.152, 0.0], [-8.716, 0.0, 0.0], [-0.764, 2.861, 42.237]], "species": ["Pb", "Pb", "Pb", "Pb", "Pb", "Pb", "Sb", "Sb", "Al", "Sb", "Sb", "Al", "Sb", "Ga", "Sb", "Ga", "Sb", "Al", "Sb", "Al", "Ga", "Sb", "Ga", "Sb", "Sb", "Al", "Sb", "Al", "Ga", "Sb", "Ga", "Sb", "Sb", "Al", "Sb", "Al", "Ga", "Sb", "Ga", "Sb", "Sb", "Sb", "Al", "Al", "Ga", "Sb", "Ga", "Sb", "Sb", "Al", "Sb", "Al", "Ga", "Sb", "Sb", "Pb", "Pb", "Pb", "Pb", "Pb", "Pb", "Pb", "Pb", "Pb", "Pb", "Pb", "Pb", "Pb", "Pb", "Pb", "Pb", "Pb", "Pb"], "cartesian_positions_angstrom": [[-1.494, 0.624, -15.844], [-4.244, 4.746, -15.569], [-6.954, 2.579, -15.188], [-1.219, 3.587, -14.21], [-4.444, 5.893, -12.488], [-8.694, 6.008, -12.396], [-6.485, 1.843, -12.229], [-2.253, 1.727, -12.072], [-6.531, 3.098, -9.827], [-4.343, 4.623, -9.77], [-8.711, 4.63, -9.762], [-2.167, 3.077, -9.778], [-6.532, 1.536, -7.647], [-4.36, 6.164, -7.616], [-2.174, 1.521, -7.613], [-8.705, 6.164, -7.606], [-4.358, 4.62, -5.448], [-6.537, 3.076, -5.448], [0.0, 4.62, -5.448], [-2.179, 3.076, -5.448], [-4.358, 0.0, -3.269], [-6.537, 1.532, -3.269], [0.0, 0.0, -3.269], [-2.179, 1.532, -3.269], [-4.358, 4.62, -1.09], [-6.537, 3.076, -1.09], [0.0, 4.62, -1.09], [-2.179, 3.076, -1.09], [-4.358, 0.0, 1.09], [-6.537, 1.532, 1.09], [0.0, 0.0, 1.09], [-2.179, 1.532, 1.09], [-4.358, 4.62, 3.269], [-6.537, 3.076, 3.269], [0.0, 4.62, 3.269], [-2.179, 3.076, 3.269], [-4.358, 0.0, 5.448], [-6.537, 1.532, 5.448], [0.0, 0.0, 5.448], [-2.179, 1.532, 5.448], [-8.714, 4.619, 7.616], [-4.364, 4.627, 7.63], [-2.182, 3.087, 7.62], [-6.538, 3.07, 7.64], [-4.355, 0.038, 9.791], [-2.167, 1.548, 9.8], [-8.725, 6.146, 9.791], [-6.554, 1.533, 9.834], [-4.356, 4.654, 11.952], [-2.212, 3.083, 11.986], [-8.731, 4.63, 11.976], [-6.524, 3.129, 11.988], [-8.624, 0.198, 14.004], [-2.184, 1.562, 14.191], [-6.531, 1.781, 14.3], [-4.459, 5.829, 14.7], [-1.982, 3.209, 16.683], [-8.189, 5.13, 16.507], [-7.444, 2.179, 17.23], [-5.091, 4.68, 17.84], [-2.075, 0.278, 18.109], [-8.033, 5.539, 19.786], [-5.284, 1.403, 19.715], [-2.288, 3.429, 19.942], [-8.021, 2.564, 21.548], [-5.161, 4.418, 21.436], [-2.152, 0.457, 21.412], [-8.059, 5.591, 23.179], [-5.188, 1.356, 23.197], [-2.25, 3.573, 23.174], [-8.017, 2.342, 25.274], [-5.219, 4.376, 25.023], [-2.327, 0.438, 24.788]]}}, {"contact_face": "(111)", "contact_strains_percent": [0.5, -1.3], "area_angstrom2": 107.2, "formula": "Al24Ga26Pb51Sb54", "electron_barrier_eV": 0.62, "hole_barrier_eV": 0.23, "interface_energy_J_per_m2": 0.49, "rough_electron_barriers_at_the_semiconductors_upper_and_lower_faces_from_the_field_in_its_middle_eV": [0.56, 0.69], "k_mesh": [4, 2, 1], "largest_force_eV_per_angstrom": 0.072, "relaxation_settled": true, "thickest_mixed_layer_angstrom": 2.0, "contact_atoms": 51, "contact_atoms_over_3.6_angstrom_from_the_semiconductors": 34, "structure_from_the_learned_potential": {"lattice_angstrom": [[0.0, 6.152, 0.0], [-17.433, 0.0, 0.0], [7.748, -2.563, 44.759]], "species": ["Pb", "Pb", "Pb", "Pb", "Pb", "Pb", "Pb", "Pb", "Pb", "Pb", "Pb", "Pb", "Pb", "Pb", "Pb", "Pb", "Pb", "Sb", "Pb", "Pb", "Pb", "Sb", "Sb", "Sb", "Ga", "Ga", "Sb", "Sb", "Al", "Al", "Al", "Sb", "Sb", "Sb", "Al", "Sb", "Ga", "Sb", "Sb", "Ga", "Ga", "Ga", "Sb", "Sb", "Al", "Sb", "Al", "Sb", "Al", "Sb", "Al", "Ga", "Sb", "Ga", "Sb", "Ga", "Sb", "Ga", "Sb", "Sb", "Al", "Sb", "Al", "Sb", "Al", "Sb", "Al", "Ga", "Sb", "Ga", "Sb", "Ga", "Sb", "Ga", "Sb", "Sb", "Al", "Sb", "Al", "Sb", "Al", "Sb", "Al", "Ga", "Sb", "Ga", "Sb", "Ga", "Sb", "Ga", "Sb", "Sb", "Sb", "Sb", "Sb", "Al", "Al", "Al", "Al", "Ga", "Ga", "Ga", "Sb", "Sb", "Ga", "Sb", "Sb", "Sb", "Sb", "Al", "Sb", "Sb", "Al", "Al", "Al", "Ga", "Ga", "Sb", "Sb", "Ga", "Ga", "Sb", "Sb", "Pb", "Sb", "Pb", "Pb", "Pb", "Pb", "Pb", "Pb", "Pb", "Pb", "Pb", "Pb", "Pb", "Pb", "Pb", "Pb", "Pb", "Pb", "Pb", "Pb", "Pb", "Pb", "Pb", "Pb", "Pb", "Pb", "Pb", "Pb", "Pb", "Pb", "Pb", "Pb"], "cartesian_positions_angstrom": [[-5.114, 2.212, -18.221], [-12.05, 2.06, -18.3], [-8.43, 2.21, -18.367], [-17.258, 5.078, -17.967], [-10.291, 5.062, -18.106], [-13.85, 4.934, -18.109], [-3.283, 5.09, -17.816], [-6.767, 5.257, -17.884], [-1.498, 2.03, -17.778], [-15.558, 1.967, -17.724], [-3.738, 1.326, -15.536], [-13.36, 0.739, -15.621], [-9.855, 1.165, -15.737], [-6.838, 2.767, -14.932], [-15.296, 3.412, -14.668], [-1.394, 3.34, -14.513], [-4.283, 4.633, -14.378], [-8.938, 4.896, -14.268], [-11.604, 3.444, -14.2], [-17.421, 5.826, -12.493], [-13.012, 5.897, -12.371], [-15.254, 1.702, -12.163], [-2.169, 1.644, -12.101], [-6.533, 1.627, -12.101], [-4.357, 0.079, -12.054], [-8.69, 0.088, -11.977], [-10.838, 1.682, -11.914], [-4.332, 4.657, -9.866], [-6.526, 3.122, -9.878], [-2.159, 3.081, -9.844], [-15.275, 3.035, -9.83], [-8.715, 4.659, -9.814], [-17.418, 4.607, -9.786], [-13.113, 4.584, -9.707], [-10.906, 3.123, -9.708], [-6.518, 1.578, -7.667], [-4.361, 6.151, -7.648], [-2.191, 1.549, -7.646], [-15.267, 1.536, -7.628], [-8.677, 6.167, -7.626], [-0.014, 6.166, -7.623], [-13.086, 6.182, -7.598], [-10.875, 1.52, -7.594], [-13.075, 4.62, -5.448], [-15.254, 3.076, -5.448], [-8.716, 4.62, -5.448], [-10.896, 3.076, -5.448], [-4.358, 4.62, -5.448], [-6.537, 3.076, -5.448], [0.0, 4.62, -5.448], [-2.179, 3.076, -5.448], [-13.075, 0.0, -3.269], [-15.254, 1.532, -3.269], [-8.716, 0.0, -3.269], [-10.896, 1.532, -3.269], [-4.358, 0.0, -3.269], [-6.537, 1.532, -3.269], [0.0, 0.0, -3.269], [-2.179, 1.532, -3.269], [-13.075, 4.62, -1.09], [-15.254, 3.076, -1.09], [-8.716, 4.62, -1.09], [-10.896, 3.076, -1.09], [-4.358, 4.62, -1.09], [-6.537, 3.076, -1.09], [0.0, 4.62, -1.09], [-2.179, 3.076, -1.09], [-13.075, 0.0, 1.09], [-15.254, 1.532, 1.09], [-8.716, 0.0, 1.09], [-10.896, 1.532, 1.09], [-4.358, 0.0, 1.09], [-6.537, 1.532, 1.09], [0.0, 0.0, 1.09], [-2.179, 1.532, 1.09], [-13.075, 4.62, 3.269], [-15.254, 3.076, 3.269], [-8.716, 4.62, 3.269], [-10.896, 3.076, 3.269], [-4.358, 4.62, 3.269], [-6.537, 3.076, 3.269], [0.0, 4.62, 3.269], [-2.179, 3.076, 3.269], [-13.075, 0.0, 5.448], [-15.254, 1.532, 5.448], [-8.716, 0.0, 5.448], [-10.896, 1.532, 5.448], [-4.358, 0.0, 5.448], [-6.537, 1.532, 5.448], [0.0, 0.0, 5.448], [-2.179, 1.532, 5.448], [-13.078, 4.607, 7.62], [-4.363, 4.608, 7.623], [-17.434, 4.61, 7.622], [-8.723, 4.611, 7.623], [-6.546, 3.071, 7.626], [-2.182, 3.072, 7.625], [-15.259, 3.067, 7.633], [-10.9, 3.066, 7.634], [-13.08, 6.151, 9.79], [-4.365, 6.152, 9.794], [-17.432, 6.138, 9.807], [-6.548, 1.529, 9.804], [-2.18, 1.528, 9.802], [-8.73, 6.138, 9.809], [-15.257, 1.534, 9.822], [-10.902, 1.536, 9.825], [-13.084, 4.634, 11.977], [-4.369, 4.617, 11.97], [-2.204, 3.072, 11.977], [-0.004, 4.576, 11.974], [-8.732, 4.578, 11.977], [-6.536, 3.072, 11.978], [-15.238, 3.07, 12.012], [-10.931, 3.07, 12.017], [-8.743, 6.184, 14.075], [-17.426, 6.184, 14.069], [-2.184, 1.542, 14.154], [-6.552, 1.542, 14.156], [-4.368, 6.15, 14.15], [-13.082, 6.142, 14.176], [-15.249, 1.557, 14.217], [-10.915, 1.559, 14.226], [-13.062, 4.408, 16.352], [-4.373, 4.715, 16.425], [-8.759, 5.146, 16.648], [0.026, 5.16, 16.642], [-6.693, 2.814, 16.855], [-2.038, 2.825, 16.848], [-15.537, 2.649, 17.01], [-10.61, 2.632, 17.03], [-14.9, 5.997, 18.403], [-6.299, 0.063, 18.334], [-11.226, 5.987, 18.451], [-2.44, 0.071, 18.323], [-9.453, 4.748, 20.954], [-4.32, 1.478, 20.774], [-16.543, 4.635, 20.876], [-12.993, 4.79, 21.118], [-0.668, 1.587, 20.822], [-11.209, 1.841, 21.103], [-14.636, 1.828, 20.978], [-7.863, 1.67, 21.03], [-5.995, 4.474, 20.996], [-2.552, 4.4, 20.97], [-12.921, 0.593, 23.858], [-11.24, 3.693, 24.04], [-16.408, 0.542, 23.542], [-14.738, 3.605, 23.99], [-2.482, 0.447, 23.488], [-0.76, 3.502, 23.885], [-6.026, 0.428, 23.621], [-4.272, 3.462, 23.91], [-9.48, 0.56, 23.858], [-7.788, 3.594, 23.982]]}, "structure_relaxed_in_r2scan": {"lattice_angstrom": [[0.0, 6.152, 0.0], [-17.433, 0.0, 0.0], [7.699, -2.303, 44.692]], "species": ["Pb", "Pb", "Pb", "Pb", "Pb", "Pb", "Pb", "Pb", "Pb", "Pb", "Pb", "Pb", "Pb", "Pb", "Pb", "Pb", "Pb", "Sb", "Pb", "Pb", "Pb", "Sb", "Sb", "Sb", "Ga", "Ga", "Sb", "Sb", "Al", "Al", "Al", "Sb", "Sb", "Sb", "Al", "Sb", "Ga", "Sb", "Sb", "Ga", "Ga", "Ga", "Sb", "Sb", "Al", "Sb", "Al", "Sb", "Al", "Sb", "Al", "Ga", "Sb", "Ga", "Sb", "Ga", "Sb", "Ga", "Sb", "Sb", "Al", "Sb", "Al", "Sb", "Al", "Sb", "Al", "Ga", "Sb", "Ga", "Sb", "Ga", "Sb", "Ga", "Sb", "Sb", "Al", "Sb", "Al", "Sb", "Al", "Sb", "Al", "Ga", "Sb", "Ga", "Sb", "Ga", "Sb", "Ga", "Sb", "Sb", "Sb", "Sb", "Sb", "Al", "Al", "Al", "Al", "Ga", "Ga", "Ga", "Sb", "Sb", "Ga", "Sb", "Sb", "Sb", "Sb", "Al", "Sb", "Sb", "Al", "Al", "Al", "Ga", "Ga", "Sb", "Sb", "Ga", "Ga", "Sb", "Sb", "Pb", "Sb", "Pb", "Pb", "Pb", "Pb", "Pb", "Pb", "Pb", "Pb", "Pb", "Pb", "Pb", "Pb", "Pb", "Pb", "Pb", "Pb", "Pb", "Pb", "Pb", "Pb", "Pb", "Pb", "Pb", "Pb", "Pb", "Pb", "Pb", "Pb", "Pb", "Pb"], "cartesian_positions_angstrom": [[-5.076, 2.104, -18.268], [-11.982, 1.958, -18.24], [-8.396, 2.147, -18.353], [-17.236, 5.042, -17.97], [-10.245, 5.014, -18.062], [-13.851, 4.905, -18.081], [-3.258, 4.969, -17.665], [-6.744, 5.242, -17.973], [-1.49, 1.932, -17.78], [-15.535, 1.952, -17.735], [-3.738, 1.358, -15.514], [-13.4, 0.733, -15.587], [-9.806, 1.253, -15.658], [-6.821, 2.758, -14.935], [-15.408, 3.452, -14.672], [-1.423, 3.416, -14.466], [-4.318, 4.658, -14.399], [-9.001, 4.885, -14.285], [-11.708, 3.512, -14.184], [-17.409, 5.812, -12.489], [-13.028, 5.894, -12.309], [-15.267, 1.722, -12.159], [-2.157, 1.636, -12.082], [-6.551, 1.615, -12.095], [-4.355, 0.085, -12.071], [-8.714, 0.076, -11.99], [-10.852, 1.69, -11.933], [-4.337, 4.668, -9.872], [-6.531, 3.127, -9.879], [-2.164, 3.091, -9.83], [-15.274, 3.043, -9.802], [-8.725, 4.665, -9.816], [-17.421, 4.611, -9.771], [-13.111, 4.589, -9.669], [-10.904, 3.122, -9.719], [-6.521, 1.573, -7.669], [-4.368, 6.149, -7.648], [-2.196, 1.536, -7.643], [-15.271, 1.517, -7.618], [-8.679, 6.166, -7.625], [-0.018, 6.158, -7.616], [-13.081, 6.188, -7.578], [-10.876, 1.517, -7.598], [-13.075, 4.62, -5.448], [-15.254, 3.076, -5.448], [-8.716, 4.62, -5.448], [-10.896, 3.076, -5.448], [-4.358, 4.62, -5.448], [-6.537, 3.076, -5.448], [0.0, 4.62, -5.448], [-2.179, 3.076, -5.448], [-13.075, 0.0, -3.269], [-15.254, 1.532, -3.269], [-8.716, 0.0, -3.269], [-10.896, 1.532, -3.269], [-4.358, 0.0, -3.269], [-6.537, 1.532, -3.269], [0.0, 0.0, -3.269], [-2.179, 1.532, -3.269], [-13.075, 4.62, -1.09], [-15.254, 3.076, -1.09], [-8.716, 4.62, -1.09], [-10.896, 3.076, -1.09], [-4.358, 4.62, -1.09], [-6.537, 3.076, -1.09], [0.0, 4.62, -1.09], [-2.179, 3.076, -1.09], [-13.075, 0.0, 1.09], [-15.254, 1.532, 1.09], [-8.716, 0.0, 1.09], [-10.896, 1.532, 1.09], [-4.358, 0.0, 1.09], [-6.537, 1.532, 1.09], [0.0, 0.0, 1.09], [-2.179, 1.532, 1.09], [-13.075, 4.62, 3.269], [-15.254, 3.076, 3.269], [-8.716, 4.62, 3.269], [-10.896, 3.076, 3.269], [-4.358, 4.62, 3.269], [-6.537, 3.076, 3.269], [0.0, 4.62, 3.269], [-2.179, 3.076, 3.269], [-13.075, 0.0, 5.448], [-15.254, 1.532, 5.448], [-8.716, 0.0, 5.448], [-10.896, 1.532, 5.448], [-4.358, 0.0, 5.448], [-6.537, 1.532, 5.448], [0.0, 0.0, 5.448], [-2.179, 1.532, 5.448], [-13.075, 4.607, 7.621], [-4.361, 4.609, 7.627], [-17.433, 4.612, 7.624], [-8.72, 4.613, 7.626], [-6.542, 3.066, 7.634], [-2.179, 3.066, 7.632], [-15.256, 3.064, 7.637], [-10.895, 3.062, 7.64], [-13.077, 6.14, 9.792], [-4.363, 6.141, 9.802], [-17.432, 6.13, 9.811], [-6.543, 1.51, 9.811], [-2.181, 1.508, 9.808], [-8.723, 6.128, 9.816], [-15.255, 1.511, 9.82], [-10.898, 1.512, 9.826], [-13.077, 4.604, 11.965], [-4.363, 4.605, 11.978], [-2.196, 3.059, 11.977], [0.002, 4.558, 11.971], [-8.723, 4.563, 11.982], [-6.528, 3.058, 11.984], [-15.235, 3.048, 12.007], [-10.918, 3.051, 12.013], [-8.732, 6.169, 14.084], [-17.426, 6.149, 14.078], [-2.178, 1.522, 14.154], [-6.541, 1.529, 14.169], [-4.36, 6.136, 14.16], [-13.073, 6.11, 14.159], [-15.242, 1.511, 14.2], [-10.916, 1.531, 14.217], [-13.035, 4.284, 16.286], [-4.344, 4.684, 16.44], [-8.765, 5.24, 16.718], [0.024, 5.17, 16.696], [-6.735, 2.834, 16.864], [-1.984, 2.785, 16.856], [-15.532, 2.612, 17.01], [-10.53, 2.601, 17.047], [-14.847, 5.959, 18.289], [-6.244, 0.09, 18.262], [-11.287, 5.966, 18.34], [-2.441, 0.066, 18.306], [-9.53, 4.727, 20.871], [-4.343, 1.501, 20.705], [-16.508, 4.621, 20.832], [-12.942, 4.784, 21.151], [-0.664, 1.592, 20.853], [-11.217, 1.83, 21.01], [-14.685, 1.783, 20.902], [-7.86, 1.65, 21.035], [-6.074, 4.532, 21.0], [-2.529, 4.399, 21.085], [-12.94, 0.788, 23.794], [-11.228, 3.898, 23.955], [-16.426, 0.617, 23.49], [-14.687, 3.733, 23.942], [-2.519, 0.507, 23.535], [-0.75, 3.581, 23.854], [-6.036, 0.458, 23.617], [-4.324, 3.494, 23.924], [-9.504, 0.752, 23.811], [-7.834, 3.74, 23.913]]}}, {"contact_face": "(100)", "contact_strains_percent": [6.7, 0.7], "area_angstrom2": 80.4, "formula": "Al18Ga18Pb34Sb40", "electron_barrier_eV": 0.72, "hole_barrier_eV": 0.12, "interface_energy_J_per_m2": 0.51, "k_mesh": [4, 4, 1], "largest_force_eV_per_angstrom": 0.038, "relaxation_settled": true, "thickest_mixed_layer_angstrom": 1.9, "contact_atoms": 34, "contact_atoms_over_3.6_angstrom_from_the_semiconductors": 24, "structure_from_the_learned_potential": {"lattice_angstrom": [[4.358, 6.152, 0.0], [-8.716, 6.152, 0.0], [-5.443, 2.179, 42.53]], "species": ["Pb", "Pb", "Pb", "Pb", "Pb", "Pb", "Pb", "Pb", "Pb", "Pb", "Sb", "Sb", "Sb", "Ga", "Sb", "Sb", "Al", "Al", "Al", "Sb", "Ga", "Sb", "Ga", "Sb", "Sb", "Ga", "Sb", "Al", "Sb", "Al", "Sb", "Al", "Ga", "Sb", "Ga", "Sb", "Ga", "Sb", "Sb", "Al", "Sb", "Al", "Sb", "Al", "Ga", "Sb", "Ga", "Sb", "Ga", "Sb", "Sb", "Al", "Sb", "Al", "Sb", "Al", "Ga", "Sb", "Ga", "Sb", "Ga", "Sb", "Sb", "Sb", "Al", "Sb", "Al", "Al", "Ga", "Ga", "Sb", "Sb", "Ga", "Sb", "Sb", "Sb", "Al", "Al", "Sb", "Al", "Ga", "Sb", "Sb", "Ga", "Sb", "Pb", "Sb", "Pb", "Pb", "Pb", "Pb", "Pb", "Pb", "Pb", "Pb", "Pb", "Pb", "Pb", "Pb", "Pb", "Pb", "Pb", "Pb", "Pb", "Pb", "Pb", "Pb", "Pb", "Pb", "Pb"], "cartesian_positions_angstrom": [[0.246, 0.6, -15.959], [-0.426, 6.084, -16.04], [-3.31, 7.967, -15.993], [2.6, 3.994, -16.046], [-2.895, 2.696, -15.805], [-5.562, 4.82, -15.697], [0.097, 3.132, -13.964], [-3.739, 10.309, -13.76], [-4.353, 5.97, -12.587], [-0.02, 6.169, -12.579], [-2.282, 8.086, -12.176], [-6.595, 7.87, -12.109], [-1.944, 1.67, -12.148], [-8.612, 6.178, -11.727], [-4.354, 4.622, -9.862], [-0.009, 4.714, -9.867], [-2.147, 3.104, -9.87], [2.124, 3.109, -9.826], [-2.154, 9.214, -9.777], [-4.356, 10.72, -9.66], [-4.36, 6.14, -7.66], [-2.18, 1.576, -7.656], [0.016, 6.159, -7.636], [-6.534, 7.704, -7.642], [-2.172, 7.67, -7.614], [-0.009, 0.048, -7.576], [-4.358, 4.62, -5.448], [-2.179, 9.228, -5.448], [-4.358, 10.772, -5.448], [2.179, 3.076, -5.448], [0.0, 4.62, -5.448], [-2.179, 3.076, -5.448], [-4.358, 6.152, -3.269], [-2.179, 7.684, -3.269], [4.358, 6.152, -3.269], [-6.537, 7.684, -3.269], [0.0, 6.152, -3.269], [2.179, 7.684, -3.269], [-4.358, 4.62, -1.09], [-2.179, 9.228, -1.09], [-4.358, 10.772, -1.09], [2.179, 3.076, -1.09], [0.0, 4.62, -1.09], [-2.179, 3.076, -1.09], [-4.358, 6.152, 1.09], [-2.179, 7.684, 1.09], [4.358, 6.152, 1.09], [-6.537, 7.684, 1.09], [0.0, 6.152, 1.09], [2.179, 7.684, 1.09], [-4.358, 4.62, 3.269], [-2.179, 9.228, 3.269], [-4.358, 10.772, 3.269], [2.179, 3.076, 3.269], [0.0, 4.62, 3.269], [-2.179, 3.076, 3.269], [-4.358, 6.152, 5.448], [-2.179, 7.684, 5.448], [4.358, 6.152, 5.448], [-6.537, 7.684, 5.448], [0.0, 6.152, 5.448], [2.179, 7.684, 5.448], [-4.356, 10.756, 7.622], [-4.363, 4.612, 7.621], [-6.546, 9.228, 7.625], [-0.006, 4.618, 7.63], [-2.182, 3.075, 7.62], [-2.18, 9.215, 7.638], [-4.359, 12.286, 9.805], [-4.365, 6.165, 9.789], [2.182, 7.667, 9.781], [-6.548, 7.692, 9.807], [-0.013, 6.146, 9.821], [-2.188, 7.695, 9.837], [-4.364, 10.77, 11.998], [-4.351, 4.588, 11.926], [-2.179, 3.061, 11.944], [2.168, 3.101, 11.977], [-0.019, 4.629, 12.015], [-2.182, 9.224, 12.038], [4.326, 6.142, 14.19], [-6.639, 7.746, 14.173], [-2.205, 1.562, 14.148], [-0.017, 6.179, 14.205], [-2.122, 7.799, 14.303], [-4.373, 5.879, 14.587], [-4.266, 11.044, 16.533], [0.077, 4.689, 16.552], [-2.824, 3.535, 16.358], [-1.745, 9.32, 16.918], [-6.268, 8.804, 16.936], [2.321, 6.795, 17.774], [-0.683, 6.305, 19.374], [-3.421, 8.353, 19.585], [-5.432, 5.718, 19.448], [0.498, 1.545, 19.588], [-2.703, 3.576, 19.624], [2.47, 4.44, 19.999], [-5.948, 7.973, 22.121], [-3.154, 5.987, 21.982], [-0.216, 3.973, 21.843], [-3.537, 11.263, 21.758], [-0.896, 9.145, 21.693], [2.098, 7.221, 21.767], [-5.616, 5.425, 24.48], [-2.665, 3.338, 24.494], [0.218, 1.218, 24.341], [-3.317, 8.705, 24.303], [-0.374, 6.507, 24.214], [2.435, 4.623, 24.256]]}, "structure_relaxed_in_r2scan": {"lattice_angstrom": [[4.358, 6.152, 0.0], [-8.716, 6.152, 0.0], [-5.466, 2.165, 42.573]], "species": ["Pb", "Pb", "Pb", "Pb", "Pb", "Pb", "Pb", "Pb", "Pb", "Pb", "Sb", "Sb", "Sb", "Ga", "Sb", "Sb", "Al", "Al", "Al", "Sb", "Ga", "Sb", "Ga", "Sb", "Sb", "Ga", "Sb", "Al", "Sb", "Al", "Sb", "Al", "Ga", "Sb", "Ga", "Sb", "Ga", "Sb", "Sb", "Al", "Sb", "Al", "Sb", "Al", "Ga", "Sb", "Ga", "Sb", "Ga", "Sb", "Sb", "Al", "Sb", "Al", "Sb", "Al", "Ga", "Sb", "Ga", "Sb", "Ga", "Sb", "Sb", "Sb", "Al", "Sb", "Al", "Al", "Ga", "Ga", "Sb", "Sb", "Ga", "Sb", "Sb", "Sb", "Al", "Al", "Sb", "Al", "Ga", "Sb", "Sb", "Ga", "Sb", "Pb", "Sb", "Pb", "Pb", "Pb", "Pb", "Pb", "Pb", "Pb", "Pb", "Pb", "Pb", "Pb", "Pb", "Pb", "Pb", "Pb", "Pb", "Pb", "Pb", "Pb", "Pb", "Pb", "Pb", "Pb"], "cartesian_positions_angstrom": [[0.243, 0.504, -16.002], [-0.446, 6.095, -16.116], [-3.246, 8.088, -15.97], [2.655, 3.991, -16.013], [-3.028, 2.667, -15.861], [-5.525, 4.895, -15.611], [-0.003, 3.041, -13.981], [-3.674, 10.337, -13.716], [-4.374, 5.953, -12.579], [-0.022, 6.112, -12.595], [-2.281, 8.037, -12.182], [-6.614, 7.893, -12.118], [-1.958, 1.632, -12.096], [-8.6, 6.194, -11.673], [-4.356, 4.61, -9.844], [-0.012, 4.718, -9.84], [-2.142, 3.098, -9.831], [2.118, 3.112, -9.812], [-2.154, 9.191, -9.777], [-4.35, 10.703, -9.642], [-4.361, 6.134, -7.654], [-2.179, 1.551, -7.637], [0.009, 6.161, -7.617], [-6.536, 7.69, -7.643], [-2.178, 7.658, -7.607], [-0.004, 0.036, -7.569], [-4.358, 4.62, -5.448], [-2.179, 9.228, -5.448], [-4.358, 10.772, -5.448], [2.179, 3.076, -5.448], [0.0, 4.62, -5.448], [-2.179, 3.076, -5.448], [-4.358, 6.152, -3.269], [-2.179, 7.684, -3.269], [4.358, 6.152, -3.269], [-6.537, 7.684, -3.269], [0.0, 6.152, -3.269], [2.179, 7.684, -3.269], [-4.358, 4.62, -1.09], [-2.179, 9.228, -1.09], [-4.358, 10.772, -1.09], [2.179, 3.076, -1.09], [0.0, 4.62, -1.09], [-2.179, 3.076, -1.09], [-4.358, 6.152, 1.09], [-2.179, 7.684, 1.09], [4.358, 6.152, 1.09], [-6.537, 7.684, 1.09], [0.0, 6.152, 1.09], [2.179, 7.684, 1.09], [-4.358, 4.62, 3.269], [-2.179, 9.228, 3.269], [-4.358, 10.772, 3.269], [2.179, 3.076, 3.269], [0.0, 4.62, 3.269], [-2.179, 3.076, 3.269], [-4.358, 6.152, 5.448], [-2.179, 7.684, 5.448], [4.358, 6.152, 5.448], [-6.537, 7.684, 5.448], [0.0, 6.152, 5.448], [2.179, 7.684, 5.448], [-4.353, 10.773, 7.627], [-4.36, 4.628, 7.623], [-6.538, 9.231, 7.625], [-0.001, 4.621, 7.615], [-2.182, 3.082, 7.612], [-2.176, 9.225, 7.634], [-4.354, 12.304, 9.803], [-4.358, 6.176, 9.788], [2.185, 7.673, 9.766], [-6.541, 7.697, 9.809], [0.001, 6.154, 9.784], [-2.174, 7.688, 9.822], [-4.348, 10.786, 11.987], [-4.34, 4.624, 11.932], [-2.182, 3.081, 11.915], [2.188, 3.108, 11.976], [-0.01, 4.635, 11.965], [-2.163, 9.253, 11.996], [4.362, 6.12, 14.202], [-6.616, 7.738, 14.164], [-2.156, 1.542, 14.083], [-0.024, 6.278, 14.056], [-2.141, 7.832, 14.268], [-4.365, 5.851, 14.648], [-4.22, 11.1, 16.588], [-0.03, 4.797, 16.372], [-2.776, 3.393, 16.347], [-1.724, 9.248, 16.93], [-6.381, 8.983, 16.885], [2.202, 6.617, 17.972], [-0.955, 6.344, 19.139], [-3.529, 8.373, 19.605], [-5.333, 5.639, 19.474], [0.627, 1.526, 19.538], [-2.597, 3.637, 19.616], [2.56, 4.284, 20.147], [-5.956, 7.939, 22.321], [-3.211, 5.944, 22.134], [-0.296, 3.943, 21.868], [-3.451, 11.316, 21.842], [-0.84, 9.193, 21.689], [2.151, 7.261, 21.706], [-5.666, 5.356, 24.599], [-2.673, 3.299, 24.557], [0.15, 1.243, 24.392], [-3.313, 8.712, 24.273], [-0.44, 6.497, 24.137], [2.447, 4.669, 24.179]]}}], "notes_on_the_results": {"notes": ["in cells 1 and 3 the two interfaces together are rich in the semiconductor's anions, as the search could choose among a face's endings and add atoms; a real contact with fewer to draw on could have another barrier", "in 2 of its 3 cells the two crystals have mixed, so the interface isn't abrupt: the barrier there is that of the mixed layer found, and not of the contact's own crystal and face, and the interface energy includes the heat of that reaction, as far as this thin cell and short search let it go", "the search could add or remove atoms at the chemical potentials given, as if from a reservoir, and the interface energy includes what that gained; had the two crystals been their only source, with pure elements left over or the alloy's proportions shifted, the same cells would give 0.58 J/m², or less if those elements reacted in turn"]}, "run_times": ["structure search with the learned potential PET-MAD, 3 runs (73 to 155 atoms): 532 to 695 s each on 16 vCPUs (AMD EPYC, Intel Xeon).", "r²SCAN relaxation in our DFT code, 2 runs (73 to 110 atoms): 79 to 245 s each on 16 vCPUs (AMD EPYC).", "r²SCAN single point in our DFT code (73 atoms): 328 s on 16 vCPUs (Intel Xeon).", "r²SCAN relaxation in our DFT code (155 atoms): 261 s on 60 vCPUs (AMD EPYC).", "r²SCAN single point in our DFT code (155 atoms): 186 s on 60 vCPUs (Intel Xeon).", "r²SCAN single point in our DFT code (110 atoms): 351 s on 16 vCPUs (AMD EPYC)."]}